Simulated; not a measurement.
{"formula": "LuNi2B2C", "space_group": "I4/mmm", "property": "relaxed structure and formation energy", "method": {"name": "r²SCAN", "program": "dft", "known_error": "On alloys and other crystals with few anions or none in our tests, it missed measured formation enthalpies by 0.05 eV per atom and volumes by 1.5% on average. Its competing phases and elements may have used any of our builds. Put on one zero, their energies agreed within 0.13 meV per atom in nine of ten, but about one magnetic run in fifty ended in another state."}, "notes": ["A learned potential took the relaxation's first steps, and DFT finished it. No distortion of lower symmetry was looked for, except any that an order of spins or orbitals brings, so the crystal may be unstable against one.", "The hull is built from a list of measured and predicted phases of these elements, in the same method. Most of those were relaxed by a learned potential and then loosely by DFT, which in a few left the potential's cell as it was.", "In our tests the cohesive energies of 22 transition metals missed by 0.4 eV per atom on average, and a compound carries its elements' errors in proportion.", "The states at the Fermi level are averaged over about 0.1 eV.", "Our list of phases has no other structure of this formula, so none was compared."], "structure": {"cell": {"a": 3.439, "c": 10.55}, "sites": [["Lu", "2a", 0, 0, 0], ["Ni", "4d", 0, 0.5, 0.25], ["B", "4e", 0, 0, 0.3589], ["C", "2b", 0, 0, 0.5]], "relaxed_in": "r²SCAN", "before_relaxation": {"source": "a calculated one from the Materials Project", "space_group": "I4/mmm", "cell": {"a": 3.466, "c": 10.546}, "sites": [["Lu", "2a", 0, 0, 0], ["Ni", "4d", 0, 0.5, 0.25], ["B", "4e", 0, 0, 0.359], ["C", "2b", 0, 0, 0.5]]}}, "values": {"formation_energy_eV_per_atom": -0.552, "energy_above_hull_meV_per_atom": 0, "cohesive_energy_eV_per_atom": 6.16, "band_gap_eV": 0.0, "states_at_fermi_level_per_eV_per_atom": 0.54, "unenhanced_sommerfeld_coefficient_mJ_per_K2_per_mol_of_atoms": 1.28, "density_g_per_cm3": 8.67, "volume_Å3_per_atom": 10.4, "magnetic_order": "none", "dimensions_of_bonding": 3, "is_polar": false, "nearest_neighbours_Å": {"B–C": 1.49, "Ni–B": 2.07, "Lu–C": 2.43}, "neighbours": {"Lu": "4 C at 2.43 Å, 8 B at 2.85 Å, 8 Ni at 3.15 Å and 4 Lu at 3.44 Å", "Ni": "4 B at 2.07 Å, 4 Ni at 2.43 Å and 4 Lu at 3.15 Å [NiB₄ tetrahedron]", "B": "1 C at 1.49 Å, 4 Ni at 2.07 Å and 4 Lu at 2.85 Å", "C": "2 B at 1.49 Å (180° apart) and 4 Lu at 2.43 Å"}, "lowest_mixture_of_other_formulas": [{"formula": "LuNiBC", "space_group": "P4/nmm", "share_of_atoms": 0.41, "formation_energy_eV_per_atom": -0.641, "structure_is_from": "the Materials Project"}, {"formula": "Lu2Ni3B6", "space_group": "Cmmm", "share_of_atoms": 0.282, "formation_energy_eV_per_atom": -0.63, "structure_is_from": "the Materials Project"}, {"formula": "LuNi12B6", "space_group": "R-3m", "share_of_atoms": 0.244, "formation_energy_eV_per_atom": -0.381, "structure_is_by_analogy": true}, {"formula": "C", "share_of_atoms": 0.064}], "energy_above_that_mixture_meV_per_atom": -19}, "measured": ["Measurements find no magnetic order (quoted by Mizoguchi et al., arXiv:1103.0597, 2011).", "The measured Debye temperature is 360 K (quoted by Grechnev et al., arXiv:1404.0797, 2014).", "The measured resistivity is 46.8 μΩ cm, in the basal plane, at room temperature, on a single crystal (quoted by Bhatnagar et al., Physical Review B, 1997).", "The measured plasma energy is 3.3 eV, in the basal plane, at room temperature, by infrared reflectance, on a single crystal (Windt et al., arXiv:cond-mat/0108333, 2001).", "The measured superconducting critical temperature is 16.6 K (Lai et al., Physical Review B, 1995).", "The measured Sommerfeld coefficient is 20.6 mJ/K² per mole of formula units, at low temperatures, by heat capacity in 9 T, on a polycrystal (Manalo et al., arXiv:cond-mat/9911305, 1999).", "The measured elastic constants are C₁₁ = 293.9 GPa, C₁₂ = 163.4 GPa, C₃₃ = 306.8 GPa, C₄₄ = 59.7 GPa and C₆₆ = 157.1 GPa, at 77 K, from the speed of sound, on a single crystal (Masalitin et al., arXiv:cond-mat/0301183, 2003).", "Measured: Sommerfeld coefficient 3.25 mJ/(K²·mol of atoms) (single crystal).", "Measured: band gap 0 eV (a metal, no gap)."], "notes_on_the_results": {"notes": ["Through its 4 C, Lu shares edges with 4 Lu, and corners with 4 Lu (Lu–C–Lu 180°). That count leaves out Ni and B.", "The formation energy is relative to hcp Lu (ferromagnetic in r²SCAN, unlike the real metal; the moments lower that metal by about 25 meV per Lu atom), ferromagnetic fcc Ni, α-rhombohedral B and graphite.", "The relaxed crystal is itself among the listed phases, one from the Materials Project, and the Materials Project or the COD lists a sample in its space group.", "No lower state came from starting with parallel or opposed spins."]}, "run_times": {"relaxation_and_ground_state": ["r²SCAN single point, 11 runs: from 5 s (6 atoms, 147 k-points, spin-polarised) to 25 s (12 atoms, 256 k-points, spin-polarised, light settings) on 4 vCPUs, summing to 2.6 min.", "r²SCAN relaxation, 2 runs (6 atoms): 9 s (800 k-points, 5 steps) and 10 s (1,600 k-points, 4 steps) on 4 vCPUs.", "r²SCAN single point with band energies (6 atoms, 800 k-points, bands at 278 k-points): 21 s on 4 vCPUs (Intel Xeon Platinum 8259CL).", "Together these used 13 vCPU-minutes."]}}